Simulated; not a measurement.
{"formula": "YCuZrS4", "space_group": "Imma", "property": "elastic stiffness", "method": {"name": "r²SCAN, from the stresses under strains of about 1% with the atoms relaxed, at 0 K", "program": "dft", "known_error": "In our tests of r²SCAN on semiconductors and insulators without moments, the bulk modulus was typically 6% from the measured one (167 crystals), and the shear modulus 4%, mostly too high (57)."}, "notes": ["The constants are the independent ones, in Voigt's notation, with x along a and y in the plane of a and b.", "The first three moduli are a polycrystal's, as Hill's means of Reuss's and Voigt's bounds, and they give the sound speeds and the Debye temperature. The hydrostatic bulk modulus is a single crystal's, in the limit of zero pressure. The minimum conductivity is Cahill's estimate of what vibrations alone would carry in the same solid fully disordered, at high temperature, and isn't the crystal's.", "An elastically stable crystal can still have unstable vibrations.", "The remaining notes are on the crystal's structure and ground state.", "r²SCAN puts Cu's and Ag's filled d levels too high, so such a compound's gap is typically 0.6 to 1.1 eV too narrow, and can close."], "values": {"bulk_modulus_GPa": 74.6, "shear_modulus_GPa": 34.9, "young_modulus_GPa": 90.6, "poisson_ratio": 0.3, "elastically_stable": true, "elastic_constants_GPa": {"C11": 133, "C12": 43.6, "C13": 54.3, "C22": 114, "C23": 58.1, "C33": 114, "C44": 39.8, "C55": 42.4, "C66": 27.6}, "density_g_per_cm3": 4.06, "hydrostatic_bulk_modulus_GPa": 74.5, "bulk_modulus_bounds_GPa": [74.5, 74.7], "shear_modulus_bounds_GPa": [34.2, 35.6], "universal_anisotropy_index": 0.21, "bulk_over_shear_modulus": 2.14, "young_moduli_along_x_y_z_GPa": [104, 81.9, 75.5], "linear_compressibilities_along_x_y_z_per_TPa": [4.15, 5.03, 4.23], "longitudinal_sound_speed_km_per_s": 5.46, "transverse_sound_speed_km_per_s": 2.93, "mean_sound_speed_km_per_s": 3.27, "debye_temperature_K": 349, "minimum_lattice_thermal_conductivity_W_per_m_K": 0.81}, "structure": {"cell": {"a": 7.468, "b": 7.609, "c": 10.706}, "sites": [["Y", "4a", 0, 0, 0], ["Cu", "4e", 0, 0.25, 0.6218], ["Zr", "4c", 0.25, 0.25, 0.25], ["S", "8h", 0, 0.0113, 0.2548], ["S", "8i", 0.2446, 0.25, 0.4891]], "relaxed_in": "r²SCAN", "starting_structure": "a calculated one from the Alexandria database"}, "ground_state": {"method": "r²SCAN", "program": "dft", "energy_above_hull_meV_per_atom": 8, "magnetic_order": "none"}, "run_times": {"this_property": ["r²SCAN relaxation in a fixed cell for the elastic constants, 6 runs (14 atoms, 9×9×9 k-mesh): from 2.7 min (5 steps) to 3.5 min (6 steps) on 16 vCPUs (AMD EPYC), summing to 18 min."]}}